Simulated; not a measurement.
{"material": "amorphous P₁₅Ge₅Te₄₅Se₃₅", "nominal_atomic_percent": {"Ge": 5.0, "P": 15.0, "Se": 35.0, "Te": 45.0}, "how_its_cells_were_made": "A learned potential (a NEP) cooled 6 melts of about 100 atoms (starting temperature 1200 K) at 0.7 K/ps, under 0.3 GPa, and another, PET-MAD, annealed them. VASP, in r²SCAN+rVV10 without spin, then relaxed each glass's atoms and volume at 0 K. The melts were cooled under a load, which was chosen to bring six trial glasses near their measured densities. So fast a quench leaves more disorder than a real glass has, and the composition may really crystallise or unmix.", "cell": "Number 6 of 6. One cell's values scatter about the glass's.", "atoms_in_the_cell": {"Ge": 5, "P": 16, "Se": 36, "Te": 46}, "structure": {"method": "A learned potential's quench, last relaxed in r²SCAN+rVV10 by our DFT code.", "cubic_cell_side_angstrom": 14.918, "positions_angstrom": {"Ge": [[14.15, 11.2, 12.21], [9.78, 7.33, 7.44], [14.86, 14.72, 12.01], [8.98, 10.5, 5.7], [0.48, 10.43, 9.05]], "P": [[12.92, 0.69, 14.51], [6.07, 12.01, 14.29], [11.59, 5.35, 5.79], [10.6, 10.15, 12.54], [6.49, 13.77, 11.03], [9.99, 12.92, 3.48], [4.63, 11.22, 9.33], [4.1, 14.37, 8.36], [0.68, 9.96, 3.25], [11.81, 1.42, 12.71], [5.72, 12.84, 8.23], [6.13, 11.55, 10.95], [5.81, 12.19, 6.13], [3.78, 1.62, 5.65], [5.39, 9.99, 6.25], [0.6, 12.33, 5.46]], "Se": [[12.27, 2.44, 0.87], [0.83, 12.76, 13.04], [14.23, 13.6, 6.79], [13.63, 11.76, 9.96], [2.01, 4.66, 3.59], [4.57, 12.42, 0.89], [4.9, 10.89, 12.7], [10.04, 6.9, 5.08], [10.82, 3.33, 5.39], [12.56, 14.6, 11.38], [5.32, 1.1, 7.33], [10.34, 10.66, 3.75], [14.24, 10.45, 4.96], [11.59, 8.9, 10.92], [2.02, 9.84, 10.78], [11.44, 5.75, 8.05], [7.1, 9.12, 5.1], [4.31, 14.5, 10.65], [5.67, 9.35, 8.49], [7.82, 10.92, 14.82], [0.08, 1.44, 13.73], [7.15, 4.47, 1.28], [12.29, 11.22, 13.67], [0.44, 7.8, 3.01], [13.55, 5.82, 5.03], [6.57, 14.07, 13.28], [1.11, 0.42, 10.05], [14.32, 8.58, 8.08], [8.08, 10.77, 9.95], [1.8, 1.37, 6.66], [8.0, 8.18, 12.22], [7.64, 6.77, 8.32], [9.87, 0.33, 13.25], [0.33, 9.08, 12.24], [8.04, 12.65, 6.02], [11.31, 13.28, 1.64]], "Te": [[13.27, 2.49, 7.63], [3.88, 14.26, 4.47], [7.82, 6.56, 14.38], [0.51, 3.75, 1.67], [8.69, 2.4, 14.13], [10.47, 6.56, 11.37], [3.86, 0.37, 0.4], [1.42, 5.49, 8.62], [2.12, 0.2, 2.53], [2.61, 6.27, 11.57], [8.32, 3.5, 11.4], [12.03, 14.01, 5.42], [7.06, 0.59, 3.57], [3.99, 5.95, 5.71], [5.71, 7.24, 11.37], [4.05, 4.68, 8.22], [13.09, 5.55, 10.9], [10.27, 2.53, 9.74], [10.34, 9.85, 7.87], [2.07, 11.68, 7.4], [10.93, 13.55, 7.96], [3.32, 3.21, 0.11], [11.66, 6.6, 1.58], [13.84, 13.49, 2.33], [7.76, 13.19, 2.2], [13.62, 2.28, 3.21], [4.15, 8.02, 2.79], [9.37, 8.04, 1.17], [4.33, 6.81, 13.79], [5.32, 3.13, 12.94], [4.65, 4.6, 2.32], [9.79, 12.18, 11.23], [3.1, 3.49, 11.34], [9.0, 0.54, 8.25], [14.68, 2.67, 10.0], [3.12, 10.49, 3.69], [13.51, 7.41, 14.61], [9.05, 4.08, 3.23], [0.19, 11.34, 1.19], [6.43, 4.6, 4.98], [13.93, 4.97, 13.45], [2.1, 7.82, 0.91], [0.32, 3.44, 5.72], [1.62, 7.79, 7.03], [9.42, 1.47, 2.35], [7.49, 4.37, 7.55]]}}, "density": {"method": "The volume that VASP's r²SCAN+rVV10 gave after the learned potential's quench.", "known_error": "It was about 4% under the measured density in 32 chalcogenide glasses and films.", "g_per_cm3": 4.79}, "thermal_conductivity": {"method": "Calculated by the harmonic theory of Allen and Feldman, in r²SCAN+rVV10 without spin, by our plane-wave PAW DFT code. That relaxed the cell's atoms again at its volume, to 0.003 eV/Å, and found its force constants by perturbation theory, at 300 eV and Γ. They were interpolated to 4×4×4 wavevectors. The long-ranged forces of the Born charges are left out in this cell, and the levels there are smeared by 0.05 eV. A mode's diffusivity sums its couplings to the others by the heat flux, and we gave that sum's delta function a Gaussian's standard deviation of 0.32 meV, which is four spacings of the lower half of the modes. The modes have Bose–Einstein statistics, and the structure is frozen at every temperature. Anharmonicity, the long free paths of sound waves, any electrons' heat and a film's interfaces are left out.", "known_error": "It usually reads low, and it failed its check on changes. For about 35 chalcogenide glasses and films at room temperature, it gave a median of about 0.75 of the measured value, and 0.6 to 1.15 for eight in ten. Most bulk selenides read about 0.7, as did Ge₂Sb₂Te₅, the best-measured film, while one laboratory's films and two Te-rich glasses mostly read high. It followed the changes among bulk Ge–Ga–Se glasses, but among like tellurides it did worse than assuming none. Other temperatures are unchecked, and many such glasses soften or crystallise below 600 K.", "cautions": ["Some of these results are doubtful; see the notes after them."], "at_300_k_w_per_m_k": 0.132, "along_x_y_and_z_at_300_k_w_per_m_k": [0.13, 0.117, 0.148], "by_temperature_w_per_m_k": {"100 K": 0.124, "150 K": 0.129, "200 K": 0.13, "250 K": 0.131, "300 K": 0.132, "400 K": 0.132, "500 K": 0.132, "600 K": 0.133}, "notes_on_the_results": {"cautions": ["In this cell, some interpolated modes away from Γ are imaginary, and are left out.", "Its response to a field was very uneven, or off by over 10% by the program's estimate, so it was run again without the field."]}}, "run_times": ["r²SCAN+rVV10 relaxation, perturbation theory with a field and Allen–Feldman sums in our DFT code (103 atoms): 2,608 s on 16 vCPUs (AMD EPYC).", "r²SCAN+rVV10 relaxation, perturbation theory and Allen–Feldman sums in our DFT code (103 atoms): 2,576 s on 16 vCPUs (AMD EPYC)."]}